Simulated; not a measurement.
{"series": "Core levels after a step on β-Si₃N₄(0001) with 6.0 NH₂ and 6.0 NH per nm²: TiL₄ binds at N–H and loses L as HL", "what_changes": "the ligand L", "about": "These values are gathered from the members' own records, and the series may have further members that aren't given here. A pair of members is compared in the methods that have both. The methods disagree on it if two put it in opposite orders, each by more than any stated margin, and it's otherwise too close to tell if one is within that margin. Signs are counted likewise. A percentage is null where the mean size is within the margin. Agreement between methods doesn't show that they're right.", "quantities": [{"quantity": "Ti 2p3/2 binding energy from the clean face's vacuum level, in eV", "methods_and_checks": ["Plane-wave PAW DFT in VASP 6.6.1, as the difference of total energies with and without a core hole, corrected on a surface for the hole's periodic images. Each functional takes the same structure, which r²SCAN+rVV10 in our DFT code relaxed, mostly from a learned potential's proposal. Each element's binding energies are tied to one measured line, so the functionals' agreement on their size shows little, and it's their changes between members that test them. The runs have a frozen core, and on our test molecules r²SCAN's 2p shifts of Al, Si, P and S were on average 6 to 7% larger than all-electron PySCF's, by up to 0.6 eV, and some metals' were off by as large a share or more. A small shift whose initial- and final-state parts nearly cancel can be off by a larger one. A member with unlike atoms of an element gives the sort that its note names. Unless the quantity names an element, that atom can be of another element from one member to the next, as the one that binds comes first. Outside metals each face has its own zero, its vacuum level, so a change of binding energy between faces includes that of their potentials, and spectra wouldn't show it as it stands. Members can differ in their site and coverage, and their own records have the known errors."], "members": [{"member": "NMe₂", "note": "2p3/2 of Ti in C6H18N3Ti, bonded to 3 N, and to N of the surface; its own record has a doubt; its sort is unchecked against measurements. Its energy was slow to settle, probably as electrons drifted into a level that the hole pulls down, so every functional's value may include some or all of that transfer.", "HSE06": 460.01, "PBEsol": 459.69}, {"member": "OiPr", "note": "2p3/2 of Ti in C9H21O3Ti, bonded to 3 O, and to N of the surface; its own record has a doubt; its sort is unchecked against measurements. Its energy was slow to settle, probably as electrons drifted into a level that the hole pulls down, so every functional's value may include some or all of that transfer. Its values, but for PBEsol's, are from a second start, which stops sooner, with less transfer of electrons, and where a transfer is real the first may be the better.", "r²SCAN": 460.91, "HSE06": 461.06, "PBEsol": 460.56}]}, {"quantity": "C 1s binding energy from the clean face's vacuum level, in eV", "methods_and_checks": ["Plane-wave PAW DFT in VASP 6.6.1, as the difference of total energies with and without a core hole, corrected on a surface for the hole's periodic images. Each functional takes the same structure, which r²SCAN+rVV10 in our DFT code relaxed, mostly from a learned potential's proposal. Each element's binding energies are tied to one measured line, so the functionals' agreement on their size shows little, and it's their changes between members that test them. The runs have a frozen core, and on our test molecules r²SCAN's 2p shifts of Al, Si, P and S were on average 6 to 7% larger than all-electron PySCF's, by up to 0.6 eV, and some metals' were off by as large a share or more. A small shift whose initial- and final-state parts nearly cancel can be off by a larger one. A member with unlike atoms of an element gives the sort that its note names. Unless the quantity names an element, that atom can be of another element from one member to the next, as the one that binds comes first. Outside metals each face has its own zero, its vacuum level, so a change of binding energy between faces includes that of their potentials, and spectra wouldn't show it as it stands. Members can differ in their site and coverage, and their own records have the known errors."], "members": [{"member": "NMe₂", "note": "1s of C in C6H18N3Ti, bonded to 3 H and N; its sort is unchecked against measurements", "r²SCAN": 289.93, "HSE06": 289.95, "PBEsol": 289.89}, {"member": "OiPr", "note": "1s of C in C9H21O3Ti, bonded to H, O and 2 C; its sort is unchecked against measurements", "r²SCAN": 290.79, "HSE06": 290.86, "PBEsol": 290.79}], "agreement": {"margin": 0.1, "all methods": {"on_each_member's_sign": {"agree": 2, "disagree": 0}, "on_each_pair's_order": {"agree": 1, "disagree": 0}}, "HSE06 against r²SCAN": {"on_each_member's_sign": {"agree": 2, "disagree": 0}, "on_each_pair's_order": {"agree": 1, "disagree": 0}, "mean_difference": 0.045, "mean_absolute_difference_as_percent_of_the_mean_size": 0.0, "mean_absolute_difference_in_changes_between_members_as_percent_of_their_mean_size": 5.8}, "PBEsol against r²SCAN": {"on_each_member's_sign": {"agree": 2, "disagree": 0}, "on_each_pair's_order": {"agree": 1, "disagree": 0}, "mean_difference": -0.02, "mean_absolute_difference_as_percent_of_the_mean_size": 0.0, "mean_absolute_difference_in_changes_between_members_as_percent_of_their_mean_size": 4.7}}}, {"quantity": "shift from the substrate's own line, of a surface atom that the species has changed, in eV", "methods_and_checks": ["Plane-wave PAW DFT in VASP 6.6.1, as the difference of total energies with and without a core hole, corrected on a surface for the hole's periodic images. Each functional takes the same structure, which r²SCAN+rVV10 in our DFT code relaxed, mostly from a learned potential's proposal. Each element's binding energies are tied to one measured line, so the functionals' agreement on their size shows little, and it's their changes between members that test them. The runs have a frozen core, and on our test molecules r²SCAN's 2p shifts of Al, Si, P and S were on average 6 to 7% larger than all-electron PySCF's, by up to 0.6 eV, and some metals' were off by as large a share or more. A small shift whose initial- and final-state parts nearly cancel can be off by a larger one. A member with unlike atoms of an element gives the sort that its note names. Unless the quantity names an element, that atom can be of another element from one member to the next, as the one that binds comes first. Outside metals each face has its own zero, its vacuum level, so a change of binding energy between faces includes that of their potentials, and spectra wouldn't show it as it stands. Members can differ in their site and coverage, and their own records have the known errors."], "members": [{"member": "NMe₂", "note": "1s of surface N bonded to H and Si, and to Ti of the species; its sort is unchecked against measurements", "r²SCAN": 0.13, "HSE06": 0.14, "PBEsol": 0.09}, {"member": "OiPr", "note": "1s of surface N bonded to H and Si, and to Ti of the species; its sort is unchecked against measurements", "r²SCAN": 0.37, "HSE06": 0.43, "PBEsol": 0.33}], "agreement": {"margin": 0.1, "all methods": {"on_each_member's_sign": {"agree": 1, "disagree": 0, "too_close_to_tell": 1}, "on_each_pair's_order": {"agree": 1, "disagree": 0}}, "HSE06 against r²SCAN": {"on_each_member's_sign": {"agree": 2, "disagree": 0}, "on_each_pair's_order": {"agree": 1, "disagree": 0}, "mean_difference": 0.035, "mean_absolute_difference_as_percent_of_the_mean_size": 14.0, "mean_absolute_difference_in_changes_between_members_as_percent_of_their_mean_size": 20.8}, "PBEsol against r²SCAN": {"on_each_member's_sign": {"agree": 1, "disagree": 0, "too_close_to_tell": 1}, "on_each_pair's_order": {"agree": 1, "disagree": 0}, "mean_difference": -0.04, "mean_absolute_difference_as_percent_of_the_mean_size": 16.0, "mean_absolute_difference_in_changes_between_members_as_percent_of_their_mean_size": 0.0}}}]}